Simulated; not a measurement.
{"formula": "PaFeH5", "space_group": "Immm", "property": "band gap", "method": {"name": "HSE06, without phonons or spin–orbit coupling", "program": "dft", "known_error": "We have no test on such magnets, and in our tests on four magnetic dioxides of actinides HSE06 missed the measured gap by 0.3 eV on average."}, "notes": ["Whether the gap is direct is judged in the zone of the magnetic cell, which is twice as large as the crystal's primitive cell and folds its bands.", "HSE06 can open a false gap in a magnetic chalcogenide, pnictide or intermetallic compound of V, Cr, Fe, Co or Ni that is really a metal, or make a real gap far too wide: in one of our tests three times the measured one.", "HSE06 with spin–orbit coupling isn't set up here for magnets.", "Spin–orbit coupling, which is left out, splits a partly filled f shell, and may change this gap markedly.", "The remaining notes are on the crystal's structure and ground state.", "Few compounds of Pa have been made, so a missing competing phase is likelier than usual.", "A partly filled 5f shell has several states in r²SCAN, and a calculation can end in one that is up to 0.1 eV per atom above the lowest, with another gap and another ranking of the magnetic orders. In our tests, r²SCAN's volumes for metals with moments on uranium, plutonium or americium ran from 6% too small to 15% too large.", "The ground state's moments on protactinium are the spins alone, without the orbital moments that spin–orbit coupling brings. The real moments on protactinium, and their order, may be quite different, and in many such metals they vanish.", "DFT can miss strong correlation in the 5f bands of protactinium, so the real states at the Fermi level may be quite different.", "r²SCAN can give a metal moments that are too large, or that the real one lacks, and can choose the wrong order.", "r²SCAN puts the magnetic metals Cr, Fe and Co too low in energy beside many of their compounds, so this crystal's energy above the hull may be too high."], "structure": {"cell": {"a": 3.866, "b": 4.437, "c": 6.298}, "sites": [["Pa", "2a", 0, 0, 0], ["Fe", "2c", 0.5, 0.5, 0], ["H", "2d", 0.5, 0, 0.5], ["H", "8l", 0, 0.2639, 0.3322]], "relaxed_in": "r²SCAN", "starting_structure": "a calculated one from the Alexandria database"}, "values": {"band_gap_eV": 0.5, "gap_type": "direct", "least_direct_gap_eV": 0.5, "band_gap_with_spin_orbit_eV": null, "sizes_of_the_largest_moments_within_atomic_spheres_μB": {"Fe": 0.86, "Pa": 0.72}}, "ground_state": {"method": "r²SCAN", "program": "dft", "energy_above_hull_meV_per_atom": 39, "band_gap_eV": 0.0, "band_gap_with_spin_orbit_eV": 0.0, "magnetic_order": "antiferromagnetic"}, "notes_on_the_results": {"notes": ["The structure was relaxed as a metal's, since r²SCAN leaves it no gap.", "The remaining notes are on the crystal's structure and ground state.", "Spin–orbit coupling takes the ground state's density of states at the Fermi level from 0.32 to 0.40 per eV per atom."]}, "run_times": {"this_property": ["HSE06 single point with band energies, 3 runs (14 atoms, 147 k-points, spin-polarised): from 11 min (bands at 7 k-points) to 20 min (bands at 15 k-points) on 16 vCPUs (Intel Xeon), summing to 47 min.", "PBEsol+U single point, 2 runs (14 atoms, 30 k-points, spin-polarised): 18 to 23 s each on 4 vCPUs (Intel Xeon).", "PBEsol+U search for the lowest filling of the orbitals (14 atoms, 30 k-points, spin-polarised, light settings): 21 s on 4 vCPUs (Intel Xeon).", "Together these used 13 vCPU-hours."]}}